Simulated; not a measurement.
{"formula": "Co22B6Sb", "space_group": "Fm-3m", "property": "magnetic ground state among collinear orders", "method": {"name": "r²SCAN", "program": "dft", "known_error": "On metals of V to Ni other than oxides and halides in our tests, it told rightly whether a magnet has a net moment or is an antiferromagnet in 82 of 96, made strong magnets' net moments 14% too large on average, and gave moments to 13 of 22 that have no magnetic order. Its competing phases and elements may have used one too. Put on one zero, their energies agreed within 0.13 meV per atom in nine of ten, but about one magnetic run in fifty ended in another state."}, "notes": ["The moments are spins alone, and a site's is that within a sphere whose radius is about 0.4 of its atom's shortest bond.", "A label such as Co1 counts that element's sites, in the structure's order.", "The values with spin–orbit coupling rest on a further run, with no atom moved and the spins started along c. All the others leave it out.", "Moments that are too large can reverse the polarisation's sign, as they do in iron.", "r²SCAN puts the magnetic metals Cr, Fe and Co too low in energy beside many of their compounds, so one that has been made can seem unstable, most of all where that element is among its competing phases.", "In our tests r²SCAN made most magnetic metals' net moments too large, a few by over half. A weak moment can be several times too large, and even a large one may not be real."], "caution": "Some of these results are doubtful; see the notes after them.", "structure": {"cell": {"a": 10.471}, "sites": [["Co", "8c", 0.25, 0.25, 0.25], ["Co", "32f", 0.3801, 0.3801, 0.3801], ["Co", "48h", 0, 0.1736, 0.1736], ["B", "24e", 0.279, 0, 0], ["Sb", "4a", 0, 0, 0]], "relaxed_in": "r²SCAN", "starting_structure": "a calculated one from the Materials Project"}, "values": {"magnetic_order": "ferromagnetic", "kind_of_order_is_decided_in_this_method": true, "net_moment_μB_per_formula_unit": 33.23, "magnetisation_T": 1.35, "site_moments_μB": {"Co1": 2.28, "Co2": 1.42, "Co3": 1.64, "B": -0.1}, "spin_polarisation_at_fermi_level_percent": -41, "with_spin_orbit": {"sizes_of_spin_moments_μB": {"Co": {"from": 1.42, "to": 2.28}}, "net_spin_moment_μB_per_formula_unit": 33.1}, "without_it_on_the_same_k_points": {"sizes_of_spin_moments_μB": {"Co": {"from": 1.42, "to": 2.28}}, "net_spin_moment_μB_per_formula_unit": 33.13}, "list_of_orders": [{"order": "parallel spins", "energy_meV_per_magnetic_atom": 0}, {"order": "spins opposed in none of the Co3–Co3 pairs at 2.26 Å, half of the Co1–Co2 pairs at 2.36 Å, none of the Co2–Co2 pairs at 2.51 Å and none of the Co2–Co3 pairs at 2.56 Å", "energy_meV_per_magnetic_atom": 51}, {"order": "spins opposed in none of the Co3–Co3 pairs at 2.26 Å, all of the Co1–Co2 pairs at 2.36 Å, none of the Co2–Co2 pairs at 2.51 Å and none of the Co2–Co3 pairs at 2.56 Å", "energy_meV_per_magnetic_atom": 107}, {"order": "spins opposed in all of the Co3–Co3 pairs at 2.26 Å, none of the Co1–Co2 pairs at 2.36 Å, all of the Co2–Co2 pairs at 2.51 Å and half of the Co2–Co3 pairs at 2.56 Å (0.9 to 2.3 μB on Co)", "energy_meV_per_magnetic_atom": 176}]}, "ground_state": {"method": "r²SCAN", "program": "dft", "energy_above_hull_meV_per_atom": 88}, "notes_on_the_results": {"notes": ["By their coarse meshes of k-points, the list's energies can be several meV off.", "The polarisation is averaged over about 0.1 eV, and is negative since it favours the minority spin.", "This is the lowest state found from 11 collinear starts. The list's distances and energies, per Co, are from rougher runs with fewer k-points, on the structure relaxed from parallel spins. With the two compared states relaxed and with the full k-points, the best other state lies 51 meV per Co higher. The list leaves out further states, from +107 up."]}}